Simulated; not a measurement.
{"material": "amorphous Si₇₆H₂₄ at 2.041 g/cm³", "nominal_atomic_percent": {"H": 24.0, "Si": 76.0}, "how_its_cells_were_made": "Learned potentials (NEPs) cooled 6 melts of about 118 atoms (starting temperature 1900 to 2300 K) at 4.5 to 81 K/ps, at the stated density. Of several coolings of each, the amorphous one of lowest energy was annealed by the learned potential PET-MAD. The amorphous ones were 6 from NEP89. VASP, in r²SCAN+rVV10 without spin, then relaxed each glass's atoms at 0 K. Springs hindered gas molecules from forming while it was hot. The density is an input. So fast a quench leaves far more dangling bonds than a real film has, and the composition may really crystallise or unmix.", "cell": "Number 3 of 6. One cell's values scatter about the glass's.", "atoms_in_the_cell": {"H": 28, "Si": 89}, "structure": {"method": "A learned potential's quench, last relaxed in r²SCAN+rVV10 by our DFT code.", "cubic_cell_side_angstrom": 12.717, "positions_angstrom": {"H": [[5.22, 11.94, 4.46], [3.17, 11.84, 10.75], [1.32, 4.21, 1.06], [10.05, 1.74, 3.13], [12.05, 1.23, 0.54], [8.13, 12.25, 0.99], [2.02, 0.4, 5.56], [7.47, 7.6, 3.31], [10.31, 12.45, 8.88], [4.46, 1.7, 11.93], [9.13, 11.63, 10.68], [5.01, 6.16, 8.01], [8.73, 0.57, 2.94], [7.86, 12.52, 6.81], [4.15, 3.25, 0.7], [2.27, 1.85, 7.73], [3.69, 3.67, 6.13], [9.07, 1.2, 7.58], [6.96, 1.85, 8.72], [5.45, 4.22, 9.28], [5.68, 3.28, 7.3], [12.44, 1.59, 2.84], [1.35, 0.31, 0.58], [2.81, 1.13, 2.35], [6.16, 11.01, 6.06], [1.81, 2.97, 3.36], [3.84, 0.48, 7.5], [5.89, 12.51, 12.7]], "Si": [[8.33, 0.45, 4.39], [6.54, 8.12, 2.26], [6.32, 12.31, 3.53], [1.31, 11.79, 5.47], [0.59, 3.4, 0.02], [11.13, 3.63, 0.83], [11.9, 3.5, 4.98], [2.46, 11.13, 9.63], [12.36, 8.73, 7.12], [11.24, 11.34, 8.53], [8.69, 4.17, 8.18], [12.25, 4.82, 10.73], [4.35, 7.59, 2.9], [11.13, 0.08, 0.74], [11.93, 1.97, 6.74], [7.19, 11.22, 7.12], [3.9, 11.74, 7.81], [2.93, 6.06, 12.19], [6.65, 5.84, 5.36], [8.56, 9.22, 10.93], [10.24, 9.52, 12.62], [3.37, 10.48, 5.72], [1.58, 5.91, 7.25], [5.95, 11.6, 9.07], [1.96, 8.13, 7.8], [1.27, 4.12, 4.14], [7.21, 2.39, 0.89], [1.58, 7.93, 11.62], [11.1, 11.73, 2.78], [11.28, 2.52, 2.95], [10.51, 9.61, 5.58], [3.49, 10.82, 1.14], [3.9, 8.34, 6.5], [0.84, 5.83, 2.58], [2.81, 8.84, 9.87], [12.2, 7.11, 10.83], [6.91, 6.71, 0.39], [0.93, 2.23, 8.25], [2.16, 12.64, 1.77], [7.53, 2.7, 4.62], [6.32, 10.07, 10.84], [8.63, 9.43, 6.94], [9.58, 10.02, 2.09], [6.88, 3.83, 6.62], [2.93, 4.85, 5.64], [2.04, 1.95, 11.71], [7.92, 4.86, 3.6], [11.12, 7.61, 8.77], [4.42, 6.58, 5.0], [10.3, 11.9, 4.94], [9.93, 6.09, 3.46], [5.07, 8.23, 10.15], [0.27, 1.23, 10.26], [5.59, 7.55, 7.99], [9.69, 6.12, 7.48], [12.7, 6.89, 5.83], [0.2, 11.62, 10.13], [10.44, 8.35, 3.58], [0.87, 4.42, 8.89], [2.06, 4.23, 10.92], [6.86, 4.64, 1.52], [5.84, 2.21, 11.65], [8.87, 0.37, 10.84], [0.09, 7.73, 3.69], [9.78, 9.48, 8.96], [6.79, 0.94, 9.89], [11.38, 5.78, 1.59], [5.96, 1.96, 2.9], [10.66, 1.73, 10.21], [1.31, 9.41, 2.82], [3.54, 9.76, 3.29], [0.67, 11.55, 3.24], [5.16, 6.37, 11.57], [7.08, 10.45, 2.08], [12.16, 10.92, 12.28], [4.63, 3.89, 1.96], [10.87, 5.53, 5.51], [5.71, 11.03, 0.2], [8.29, 4.76, 10.45], [3.1, 5.88, 1.8], [8.63, 6.88, 11.51], [10.69, 7.24, 12.58], [8.86, 0.7, 0.39], [7.69, 7.31, 6.89], [1.38, 9.69, 0.49], [10.22, 3.68, 11.37], [5.97, 4.34, 10.68], [10.02, 2.26, 8.04], [11.95, 12.36, 6.5]]}}, "density": {"method": "It's an input.", "g_per_cm3": 2.04}, "pressure": {"method": "The static pressure at that density, in r²SCAN+rVV10 by our DFT code.", "known_error": "It was within 1.5 GPa of VASP's in 19 films. It depends on the quench, and isn't a prediction of a deposited film's stress.", "gpa": 0.3}, "thermal_conductivity": {"method": "Calculated by the harmonic theory of Allen and Feldman, in r²SCAN+rVV10 without spin, by our plane-wave PAW DFT code. That relaxed the cell's atoms again at its volume, to 0.003 eV/Å, and found its force constants by perturbation theory, at 500 eV and the k-point (¼, ¼, ¼). They were interpolated to 4×4×4 wavevectors, with the long-ranged forces of the Born charges. A mode's diffusivity sums its couplings to the others by the heat flux, and we gave that sum's delta function a Gaussian's standard deviation of 1.1 meV, which is four spacings of the lower half of the modes. The modes have Bose–Einstein statistics, and the structure is frozen at every temperature. Anharmonicity, the long free paths of sound waves, any electrons' heat and a film's interfaces are left out.", "known_error": "It failed its check, and can read far too low. For 17 films of silicon nitride, silicon and carbon at room temperature, it gave a median 0.7 of the measured value, and 0.4 to 1.0 for eight in ten. It told them apart no better than one constant does. Hydrogenated silicon came out at a third of the measured value, and a bulk diamond-like carbon at under a tenth. Three carbon films read 0.8 to 1.5 at room temperature, and 0.4 to 0.9 at 100 K.", "cautions": ["Some of these results are doubtful; see the notes after them."], "at_300_k_w_per_m_k": 0.569, "along_x_y_and_z_at_300_k_w_per_m_k": [0.579, 0.517, 0.612], "by_temperature_w_per_m_k": {"100 K": 0.352, "150 K": 0.452, "200 K": 0.511, "250 K": 0.546, "300 K": 0.569, "400 K": 0.595, "500 K": 0.609, "600 K": 0.617}, "notes_on_the_results": {"cautions": ["In this cell, halving or doubling the Gaussian changes the value at 100 K by 14%."]}}, "dielectric_response": {"method": "Perturbation theory in r²SCAN+rVV10 by our DFT code, on a shifted 2×2×2 mesh, with the ions' part from the harmonic modes at Γ. One soft mode can dominate that part in a cell.", "known_error": "These weren't checked against measurements, and defect levels in a quenched cell's gap can inflate them. In 16 cells the electronic constant was a median 7% above that of a method in VASP, and the static one 11%.", "electronic_dielectric_constant": 11.8, "static_dielectric_constant": 12.8, "mean_born_charges_e": {"H": -0.61, "Si": 0.19}}, "run_times": ["r²SCAN+rVV10 relaxation, perturbation theory with a field and Allen–Feldman sums in our DFT code (117 atoms): 2,135 s on 16 vCPUs (AMD EPYC)."]}